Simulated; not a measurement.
{"material": "TiRuP", "structure_type": "space group P-62m", "space_group": "P-62m (189)", "method": "Plane-wave PAW DFT, on a perfect, fully ordered crystal. r²SCAN, PBEsol and RPBE each relaxed it at 0 K within its space group, and searched its primitive cell for a lower electronic or magnetic state. Each keeps its own lattice. The main method is r²SCAN, whose lattice and moments any further method takes, with no such search. Spin–orbit coupling is left out unless it's named. The linearised Boltzmann equation was solved with harmonic phonons and their couplings from density-functional perturbation theory. It leaves out thermal expansion, anharmonicity, defects, and scattering by other electrons or by spins. A mean resistivity is that of the mean conductivity. A mean free path is the Fermi surface's ρλ over the resistivity, unless it's weighted by the current.", "lab_check": "This method missed its lab check. At room temperature the main method differed from the measured phonon-limited resistivities of 10 compounds by a factor of 1.6 on average (7 too low). Studies of one compound can differ by 70%. It differed from 16 less certain values, most of which include defects' resistance, by a factor of 1.9 on average (15 too low).", "conventional_cell_by_method": {"r²SCAN": {"a_A": 6.2235, "c_A": 3.6632}, "PBEsol": {"a_A": 6.201, "c_A": 3.6284}, "RPBE": {"a_A": 6.293, "c_A": 3.6902}}, "primitive_cell_in_r²SCAN": {"vectors_A": [[6.2235, 0.0, 0.0], [-3.1117, 5.3897, 0.0], [0.0, 0.0, 3.6632]], "fractional_sites": [["Ti", 0.4172, 0.0, 0.0], ["Ti", 0.0, 0.4172, 0.0], ["Ti", 0.5828, 0.5828, 0.0], ["Ru", 0.7489, 0.0, 0.5], ["Ru", 0.0, 0.7489, 0.5], ["Ru", 0.2511, 0.2511, 0.5], ["P", 0.0, 0.0, 0.0], ["P", 0.3333, 0.6667, 0.5], ["P", 0.6667, 0.3333, 0.5]]}, "doubts": ["Some of these results are doubtful; see the notes after them."], "by_method": {"RPBE": {"resistivity_uohm_cm": {"295 K": {"along a": 795.0, "along c": 199.0, "mean": 398.0}, "373 K": {"along a": 831.0, "along c": 213.0, "mean": 422.0}, "673 K": {"along a": 948.0, "along c": 271.0, "mean": 517.0}}, "at_295_K": {"mean_free_path_nm": {"along a": 0.362, "along c": 0.37}, "current_weighted_mean_free_path_nm": {"along a": 0.476, "along c": 0.471}}, "on_the_0_K_Fermi_surface": {"electron_phonon_coupling": 4.37, "transport_coupling": {"along a": 3.86, "along c": 4.24}, "log_mean_phonon_meV": 8.23, "squared_plasma_energy_eV2": {"along a": 3.23, "along c": 14.9}}}, "r²SCAN with spin–orbit coupling": {"resistivity_uohm_cm": {"373 K": {"along a": 1280.0, "along c": 305.0, "mean": 620.0}, "673 K": {"along a": 1050.0, "along c": 284.0, "mean": 553.0}}}, "r²SCAN": {"resistivity_uohm_cm": {"673 K": {"along a": 1020.0, "along c": 284.0, "mean": 546.0}}}, "PBEsol": {"resistivity_uohm_cm": {"673 K": {"along a": 847.0, "along c": 248.0, "mean": 469.0}}}}, "no_result_at_295_K": {"r²SCAN": "Its harmonic phonons have imaginary modes, of up to 3.9i meV, beside which the resistivity has no converged value. With any such modes left out, the bulk's mean came to 550 µΩ cm at 295 K, which may be far off.", "PBEsol": "Its harmonic phonons have imaginary modes, of up to 3.9i meV, beside which the resistivity has no converged value. With any such modes left out, the bulk's mean came to 339 µΩ cm at 295 K, which may be far off.", "r²SCAN with spin–orbit coupling": "Its harmonic phonons have imaginary modes, of up to 3i meV, beside which the resistivity has no converged value. With any such modes left out, the bulk's mean came to 573 µΩ cm at 295 K, which may be far off."}, "no_result_at_373_K": {"r²SCAN": "Its harmonic phonons have imaginary modes, of up to 1.9i meV, beside which the resistivity has no converged value. With any such modes left out, the bulk's mean came to 702 µΩ cm at 373 K, which may be far off.", "PBEsol": "Its harmonic phonons have imaginary modes, of up to 2.3i meV, beside which the resistivity has no converged value. With any such modes left out, the bulk's mean came to 395 µΩ cm at 373 K, which may be far off."}, "mean_resistivity_at_295_K": {"over_copper's_in_the_same_functional": {"RPBE": 213.0}}, "notes_on_the_results": {"doubts": ["In PBEsol and RPBE the program warned that its phonons hadn't converged with their meshes.", "Its lattice has imaginary harmonic phonons at 295 K in r²SCAN, PBEsol and r²SCAN with spin–orbit coupling, of up to 3.9i meV. Whether the real crystal keeps this structure wasn't calculated.", "By 295 K its mean free path is as short as 0.36 nm, or a few atomic spacings, where the Boltzmann equation is unreliable."]}, "run_times": ["r²SCAN relaxation of the crystal, with a search for lower electronic states, in the DFT code (9 atoms): 158 s on 32 vCPUs (Intel Xeon).", "PBEsol relaxation of the crystal, with a search for lower electronic states, in the DFT code (9 atoms): 35 s on 32 vCPUs (AMD EPYC).", "RPBE relaxation of the crystal, with a search for lower electronic states, in the DFT code (9 atoms): 47 s on 32 vCPUs (AMD EPYC).", "r²SCAN phonons and phonon-limited resistivity, in the DFT code, 3 runs (9 atoms): 1,362 to 6,192 s each on 32 vCPUs (AMD EPYC).", "PBEsol phonons and phonon-limited resistivity, in the DFT code, 2 runs (9 atoms): 839 to 2,207 s each on 32 vCPUs (AMD EPYC, AMD EPYC 9755).", "RPBE phonons and phonon-limited resistivity, in the DFT code, 2 runs (9 atoms): 983 to 1,928 s each on 32 vCPUs (AMD EPYC, AMD EPYC 9755).", "r²SCAN with spin–orbit coupling phonons and phonon-limited resistivity, in the DFT code, 2 runs (9 atoms): 26,816 to 39,630 s each on 32 vCPUs (AMD EPYC 9755, Intel Xeon)."]}